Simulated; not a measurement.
{"formula": "Au2Ge", "space_group": "Pbcn", "property": "vacancy", "of": {"defect": "Au vacancy", "charge": 0}, "method": {"name": "r²SCAN supercell, relaxed in a fixed cell", "program": "dft", "known_error": "In 25 pure metals the vacancy's energy was 0.3 eV from the measured one on average and up to 1.1 eV off; no alloy or metallic compound was checked, and of magnetic compounds only two oxides, whose O vacancies were 0.3 and 0.9 eV too high."}, "notes": ["An element's sites are numbered in the order in which the structure lists them.", "The values leave out spin–orbit coupling."], "caution": "The crystal's structure or ground state is in some doubt; see the notes after the results.", "structure": {"cell": {"a": 5.73, "b": 6.985, "c": 11.327}, "sites": [["Au", "4a", 0, 0, 0], ["Au", "4c", 0, 0.0548, 0.25], ["Au", "8d", 0.0609, 0.3388, 0.6315], ["Ge", "8d", 0.1315, 0.3298, 0.3923]], "relaxed_in": "r²SCAN", "starting_structure": "a guess, made by putting other elements into another crystal's structure, and relaxing or resizing it with learned potentials"}, "values": {"formation_energy_with_its_atom_put_in_its_element_eV": null, "element_as": null, "change_of_net_moment_muB": null}, "ground_state": {"method": "r²SCAN", "program": "dft", "energy_above_hull_meV_per_atom": 129, "magnetic_order": "none"}, "notes_on_the_results": {"notes": ["Its energy isn't settled. Of the 68 atoms over 5.0 Å away, it moves 57 by more than the 0.5 Å that is allowed. The largest such move is Au's 1.63 Å, so the supercell may be too small for it, or the crystal unstable. The crystal itself has a lower form, into which the defect lets it relax. With the atom put back, the supercell of 96 atoms relaxes to 17 meV per atom under the crystal, or 1.64 eV in all. There Au has moved furthest, by 2.14 Å, and to within 0.1 Å the space group is P1. In a supercell of 96 atoms that repeats every 13.3 Å, the calculation gave −0.87 eV for the vacancy on Au3, against fcc Au (space group Fm-3m). The vacancy is set against the supercell relaxed without it, which lies 1.64 eV under the undistorted crystal. A lone vacancy's energy in this crystal may be very different, so nothing here counts as a value. A learned potential (PET-OMat) gave DFT its first guess.", "The remaining notes are on the crystal's structure and ground state.", "The crystal's relaxation moved far from the starting structure."]}, "run_times": {"this_property": ["The learned potential PET-OMat, relaxations of a supercell with a vacancy (95 atoms, 3 defect positions): 7.8 min on 16 vCPUs (AMD EPYC).", "r²SCAN relaxation in a fixed cell, 10 runs (2×2×2 k-mesh): from 4.5 min (95 atoms, 16 steps) to 22 min (95 atoms, 38 steps) on 16 vCPUs (Intel Xeon), summing to 2.0 h.", "r²SCAN single point, 6 runs: from 47 s (24 atoms, 420 k-points) to 17 min (96 atoms, 105 k-points) on 16 vCPUs (Intel Xeon), summing to 34 min.", "r²SCAN single point (24 atoms, 32 k-points): 30 s on 4 vCPUs (Intel Xeon).", "Together these used 44 vCPU-hours.", "Its runs, timed or not, include those on the perfect crystal, but not any shared ones behind its element's energy."]}}